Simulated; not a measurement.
{"formula": "C8H12CuN6O6", "space_group": "P-1", "property": "refractive index and optical absorption", "method": {"name": "r²SCAN+rVV10 by independent particles, moved to HSE06's gap, without excitons, local fields, phonons or spin–orbit coupling", "program": "dft", "known_error": "We have no test on magnets, and in our tests on 54 other crystals with direct gaps over 1.2 eV, it missed the refractive index measured below the gap by 3% on average."}, "notes": ["In a magnet one shift for all transitions is crude, and those within an ion's own shell, which colour many such crystals, are missing. Local fields, which are strong in a molecule or a molecular ion, would lower the index most along its bonds, and can halve the birefringence, though they hardly changed a carbonate's.", "The onsets share the error of HSE06's gap. In our tests on nine magnetic oxides of copper, HSE06's gap was always wider than the measured one, by 1.4 eV on average.", "Coordinates of k are in the reciprocal axes of the conventional cell.", "The remaining notes are on the crystal's structure and ground state.", "Without a U, the gap in r²SCAN+rVV10 of a compound with moments on an open d shell can be several times too narrow.", "r²SCAN+rVV10 can choose the wrong magnetic order, or give one to a crystal that really has none."], "caution": "The crystal's structure or ground state is in some doubt; see the notes after the results.", "structure": {"cell": {"a": 5.032, "b": 6.765, "c": 9.776, "alpha": 75.54, "beta": 82.21, "gamma": 79.06}, "sites": [["Cu", "1a", 0, 0, 0], ["C", "2i", 0.0335, 0.4274, 0.293], ["C", "2i", 0.0546, 0.6271, 0.2095], ["C", "2i", 0.2199, 0.7619, 0.2418], ["C", "2i", 0.4876, 0.8125, 0.4069], ["O", "2i", 0.252, 0.388, 0.9326], ["O", "2i", 0.3534, 0.6779, 0.3552], ["O", "2i", 0.3784, 0.7963, 0.8757], ["N", "2i", 0.008, 0.2634, 0.3597], ["N", "2i", 0.0924, 0.2879, 0.8994], ["N", "2i", 0.2168, 0.9435, 0.1608], ["H", "2i", 0.3315, 0.0368, 0.1852], ["H", "2i", 0.3077, 0.6834, 0.8561], ["H", "2i", 0.3342, 0.9331, 0.4392], ["H", "2i", 0.3649, 0.1195, 0.675], ["H", "2i", 0.4129, 0.2865, 0.5028], ["H", "2i", 0.5041, 0.7284, 0.9484]], "relaxed_in": "r²SCAN+rVV10", "starting_structure": "a measured one from the Crystallography Open Database"}, "values": {"refractive_index_at_long_wavelengths": 1.74, "electronic_permittivity": 3.03, "refractive_index_at_589_nm": 1.79, "refractive_index_at_589_nm_by_polarisation": {"at 52° from c": 1.47, "at 38° from a": 1.89, "at 51° from b": 1.98}, "birefringence_at_long_wavelengths": 0.451, "birefringence_at_589_nm": 0.506, "abbe_number": 19, "onset_of_direct_absorption_at_1_per_μm_eV": 3.52, "onset_above_band_gap_eV": 0.33, "onset_of_direct_absorption_at_10_per_μm_eV": 4.08, "direct_absorption_at_589_nm_per_μm": 0, "efficiency_of_an_ideal_solar_cell_0.5_μm_thick_by_direct_absorption_percent": 1.1}, "ground_state": {"method": "r²SCAN+rVV10", "program": "dft", "energy_above_hull_meV_per_atom": 362, "magnetic_order": "ferromagnetic", "kind_of_order_is_decided_in_this_method": false}, "notes_on_the_results": {"notes": ["Every transition is moved up by 1.59 eV, which makes the least direct gap 3.20 eV, as in HSE06. That is also its band gap, to within 0.02 eV.", "The transition across r²SCAN+rVV10's least direct gap, at the zone-boundary point k = (0.5, 0.5, 0), is weak: its Kane energy 2|p|²/m is 0.01 eV, as a mean over polarisations. The first transition at that point whose mean Kane energy is 1 eV or more lies 1.74 eV higher.", "Direct absorption that is under 1 per μm, but can still matter in a thick piece, begins at the least direct gap of 3.20 eV.", "Some polarisation reaches 1 per μm at 3.45 eV, and at 4.23 eV all of them do, a spread of 0.78 eV. The first polarisation lies nearly perpendicular to the ac plane and the last at 15° from c, 73° apart. In between, the strongest absorption falls back to 0.37 per μm, at 3.74 eV.", "Up to 10 eV, the mean ε₂, smoothed by 0.1 eV, has 5 peaks, of which the lowest in energy and the most prominent are 2.6 at 4.2 eV, 4.0 at 5.0 eV, 1.2 at 5.9 eV and 2.8 at 7.2 eV.", "Sunlight (AM1.5G) offers 1.1 mA/cm² above the band gap of 3.19 eV, of which a film 500 nm thick on a mirror, with no reflection at its front, absorbs 0.4. With only the radiative loss of a perfect absorber with that gap, a film's efficiency would be 1.1%.", "The remaining notes are on the crystal's structure and ground state.", "Its volume ends 5% smaller than in the measured structure from which it began. The calculation leaves out thermal and zero-point expansion.", "The magnetic order is undecided, since the lowest states are too close to rank with confidence.", "The gap depends on the order: in r²SCAN+rVV10 and on the same k-points, another state, with opposed spins and no net moment, has a gap that is 0.07 eV wider."]}, "run_times": {"this_property": ["HSE06 single point with band energies (33 atoms, 24 k-points, bands at 5 k-points, spin-polarised): 43 s on 16 vCPUs (AMD EPYC).", "r²SCAN+rVV10 single point with independent-particle optics (33 atoms, 144 k-points, 36-point k-mesh for the optics, 143 bands, k·p interpolation between the k-points, spin-polarised): 39 s on 16 vCPUs (AMD EPYC).", "r²SCAN+rVV10 single point with independent-particle optics (33 atoms, 144 k-points, 1 k-point for the optics, 43 empty bands, spin-polarised): 73 s on 16 vCPUs (AMD EPYC).", "Together these used 41 vCPU-minutes."]}}